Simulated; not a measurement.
{"formula": "Cs2NaTi3F12", "space_group": "R-3m", "property": "Bader charges", "method": {"name": "r²SCAN+U (U = 1.4 eV on Ti), with Bader's analysis of the density", "program": "our DFT code", "known_error": "In our tests on over 100 crystals, our DFT code's and VASP's mean charges of an element differed by 0.01 e in the median, and by about 0.3 e at most, in perchlorates, where our DFT code's match a calculation with all the electrons."}, "notes": ["A Bader charge is not an oxidation state: in a salt it's usually smaller, and in an alloy it also counts how the atoms share the space.", "Our own script averages the atoms' charges, and gives any maximum of the density on a bond between two like atoms of a non-metal or metalloid to those atoms.", "The remaining notes are on the crystal's structure and ground state.", "In our tests on five chlorides and bromides, the gap in r²SCAN with a U was up to 1.5 eV too narrow. We have tested no fluoride, whose gap may be several eV too narrow.", "r²SCAN+U can choose the wrong magnetic order, or give one to a crystal that really has none.", "A U can give moments to a compound with one d electron that really has none, as it does the metal SrVO₃, and VO₂, whose ions really pair."], "caution": "The crystal's structure or ground state is in some doubt; see the notes after the results.", "values": {"mean_charges_e": {"Cs": 0.95, "Na": 0.91, "Ti": 2.2, "F": -0.79}, "mean_basin_volumes_Å3": {"Cs": 39.6, "Na": 8.1, "Ti": 8.1, "F": 16.1}}, "structure": {"cell": {"a": 7.615, "c": 18.236}, "sites": [["Cs", "6c", 0, 0, 0.3799], ["Na", "3a", 0, 0, 0], ["Ti", "9d", 0.5, 0, 0.5], ["F", "18h", 0.1317, 0.8683, 0.178], ["F", "18h", 0.1493, 0.8507, 0.9364]], "relaxed_in": "r²SCAN+U (U = 1.4 eV on Ti)", "starting_structure": "a calculated one from the Alexandria database"}, "ground_state": {"method": "r²SCAN+U", "program": "our DFT code", "energy_above_hull_meV_per_atom": 0, "magnetic_order": "ferromagnetic", "kind_of_order_is_decided_in_this_method": false}, "notes_on_the_results": {"notes": ["The remaining notes are on the crystal's structure and ground state.", "The magnetic order is undecided, since the lowest states are too close to rank with confidence."]}, "run_times": {"this_property": ["Our DFT code, r²SCAN+U single point with Bader charges (18 atoms, 128 k-points, spin-polarised): 43 s on 16 vCPUs (Intel Xeon)."]}}